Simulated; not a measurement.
{"series": "Selective deposition: a molecule's loss from a layer of tBuCOOH [pivalic acid] on bare Ru(0001), by each co-reactant", "what_changes": "the co-reactant", "about": "These values are gathered from the members' own records, and the series may have further members that aren't given here. A pair of members is compared in the methods that have both. The methods disagree on it if two put it in opposite orders, each by more than any stated margin, and it's otherwise too close to tell if one is within that margin. Signs are counted likewise. A percentage is null where the mean size is within the margin. Agreement between methods doesn't show that they're right.", "quantities": [{"quantity": "the energy of the fastest reaction's top, from the reactants, in eV", "methods_and_checks": ["Each member is the first loss from one small, full layer, of a molecule from its better-held half (or of the nearest pairs, for a disulfide). A molecule's going back as it came is left out of the losses by heat. Which sorts were searched depends on what lies near those molecules, such as a proton of the face's, so a difference between members may be their packings' doing. A lower path, or another reaction altogether, may exist. Plane-wave PAW DFT on slabs in the DFT code. Learned potentials proposed the structures, r²SCAN+rVV10 converged them, and any other method is a single point on those. Energies have no zero-point terms. The fastest of the searched reactions is taken for each member, by transition-state theory at 250 °C and 10 Pa, so its sort can change along the series. No rate can exceed the gas's collisions with a site. A star marks what is bound to the surface, and an amorphous face is one small patch, whose sites may not be typical. A product can fall back until its by-product leaves, or until a further step uses it up, which is assumed to take a second. An H atom that splits off an arriving molecule on a metal is assumed not to return. This method's transition states missed our check against measurements: r²SCAN+rVV10 put 18 of 19, mostly of small molecules on silicon and metals, lower against the gas than experiments do, and was off by 0.38 eV on average (76% of their mean size, or 3.7 decades in a rate at 250 °C), and rev-vdW-DF2 by 0.30 eV (59%). A second check judged r²SCAN+rVV10's mean errors by pass marks that we fixed beforehand. Its measurements are mostly of small molecules, and its desorptions mostly of weakly bound ones, near 200 K. The 55 free-energy barriers to desorption from metals were 22% off, mostly too high, which passes, but is no better than guessing one value for all (rev-vdW-DF2 was 30% off, mostly too low, and misses). Without Au and Ag r²SCAN+rVV10's error is 32%, which would miss. The 31 on bare oxides and graphite were 18% off, which passes (rev-vdW-DF2 was 29% off, and misses). The 20 prefactors of desorption were 1.5 decades off, mostly too high, which only just passes, but is no better than guessing one value for all. The 16 free-energy barriers to a first reaction on metals were 26% off, mostly too low, which misses (rev-vdW-DF2 was 26% off, mostly too low, and misses). The 14 free-energy barriers to a layer's decomposition on metals were 51% off, mostly too high, which misses, and is no better than guessing one value for all (rev-vdW-DF2 was 50% off, and misses). The worst was four times too high, in a perfect layer that left its fragments no free site, and 3 more layers gave no value. The 10 chances that a precursor reacts at a collision were 4.2 decades off, too high in 8, which misses, and is no better than guessing one value for all (rev-vdW-DF2 was 4.0 decades off, too high in 8, and misses). About half of those references are our estimates from the dose that saturates a face, whereas the calculation is for its best site. The 12 chances that H₂ or CH₄ reacts at a collision with a metal were 1.6 decades off, too high in 12, which passes (rev-vdW-DF2 was 1.0 decades off, too high in 10, and passes). The 43 full layers' densities were 27% off, which misses. On metals the outcome was right for 42 of 43 molecules that react on heating, and 18 of 27 that leave whole, which misses. Another 5 of its slowest cases hadn't ended. No rate was checked for a precursor of Mo, Ru or Hf, on a native oxide, or for any precursor on a layer. These are calculated steps on ideal slabs, and no forecast of whether or where a film grows, even where the methods agree. A rule that we built on such steps called 22 of 50 published cases of selective deposition rightly (44%), where always saying “no selectivity” gets 25."], "members": [{"member": "H₂ [hydrogen]", "note": "C₅H₉O₂* + H₂ → tBuCOOH + H*. In r²SCAN+rVV10 its products lie 0.80 eV above that top, which can matter more to its rate. Its cell is the wider one. The bound molecule has a bond far longer than in the gas (H–H, by 20%), so it's only loosely called whole. The layer is crowded, in that its weakest molecule gains 0.6 eV less than a lone one in r²SCAN+rVV10. Any one molecule's loss can relieve that, so a fast loss may only thin the layer. ", "r²SCAN+rVV10": 0.11, "rev-vdW-DF2": 0.19, "optB88-vdW": 0.27}]}, {"quantity": "the fastest reaction's barrier from the bound molecule, in eV", "methods_and_checks": ["Each member is the first loss from one small, full layer, of a molecule from its better-held half (or of the nearest pairs, for a disulfide). A molecule's going back as it came is left out of the losses by heat. Which sorts were searched depends on what lies near those molecules, such as a proton of the face's, so a difference between members may be their packings' doing. A lower path, or another reaction altogether, may exist. Plane-wave PAW DFT on slabs in the DFT code. Learned potentials proposed the structures, r²SCAN+rVV10 converged them, and any other method is a single point on those. Energies have no zero-point terms. The fastest of the searched reactions is taken for each member, by transition-state theory at 250 °C and 10 Pa, so its sort can change along the series. No rate can exceed the gas's collisions with a site. A star marks what is bound to the surface, and an amorphous face is one small patch, whose sites may not be typical. A product can fall back until its by-product leaves, or until a further step uses it up, which is assumed to take a second. An H atom that splits off an arriving molecule on a metal is assumed not to return. This method's transition states missed our check against measurements: r²SCAN+rVV10 put 18 of 19, mostly of small molecules on silicon and metals, lower against the gas than experiments do, and was off by 0.38 eV on average (76% of their mean size, or 3.7 decades in a rate at 250 °C), and rev-vdW-DF2 by 0.30 eV (59%). A second check judged r²SCAN+rVV10's mean errors by pass marks that we fixed beforehand. Its measurements are mostly of small molecules, and its desorptions mostly of weakly bound ones, near 200 K. The 55 free-energy barriers to desorption from metals were 22% off, mostly too high, which passes, but is no better than guessing one value for all (rev-vdW-DF2 was 30% off, mostly too low, and misses). Without Au and Ag r²SCAN+rVV10's error is 32%, which would miss. The 31 on bare oxides and graphite were 18% off, which passes (rev-vdW-DF2 was 29% off, and misses). The 20 prefactors of desorption were 1.5 decades off, mostly too high, which only just passes, but is no better than guessing one value for all. The 16 free-energy barriers to a first reaction on metals were 26% off, mostly too low, which misses (rev-vdW-DF2 was 26% off, mostly too low, and misses). The 14 free-energy barriers to a layer's decomposition on metals were 51% off, mostly too high, which misses, and is no better than guessing one value for all (rev-vdW-DF2 was 50% off, and misses). The worst was four times too high, in a perfect layer that left its fragments no free site, and 3 more layers gave no value. The 10 chances that a precursor reacts at a collision were 4.2 decades off, too high in 8, which misses, and is no better than guessing one value for all (rev-vdW-DF2 was 4.0 decades off, too high in 8, and misses). About half of those references are our estimates from the dose that saturates a face, whereas the calculation is for its best site. The 12 chances that H₂ or CH₄ reacts at a collision with a metal were 1.6 decades off, too high in 12, which passes (rev-vdW-DF2 was 1.0 decades off, too high in 10, and passes). The 43 full layers' densities were 27% off, which misses. On metals the outcome was right for 42 of 43 molecules that react on heating, and 18 of 27 that leave whole, which misses. Another 5 of its slowest cases hadn't ended. No rate was checked for a precursor of Mo, Ru or Hf, on a native oxide, or for any precursor on a layer. These are calculated steps on ideal slabs, and no forecast of whether or where a film grows, even where the methods agree. A rule that we built on such steps called 22 of 50 published cases of selective deposition rightly (44%), where always saying “no selectivity” gets 25."], "members": [{"member": "H₂ [hydrogen]", "note": "C₅H₉O₂* + H₂ → tBuCOOH + H*. In r²SCAN+rVV10 its products lie 0.80 eV above that top, which can matter more to its rate. Its cell is the wider one. The bound molecule has a bond far longer than in the gas (H–H, by 20%), so it's only loosely called whole. The layer is crowded, in that its weakest molecule gains 0.6 eV less than a lone one in r²SCAN+rVV10. Any one molecule's loss can relieve that, so a fast loss may only thin the layer. ", "r²SCAN+rVV10": 0.75, "rev-vdW-DF2": 0.66, "optB88-vdW": 0.68}]}, {"quantity": "the fastest reaction's effective free-energy barrier G at 250 °C and 10 Pa, in eV, such that its rate for a site is (kT/h) exp(−G/kT)", "methods_and_checks": ["Each member is the first loss from one small, full layer, of a molecule from its better-held half (or of the nearest pairs, for a disulfide). A molecule's going back as it came is left out of the losses by heat. Which sorts were searched depends on what lies near those molecules, such as a proton of the face's, so a difference between members may be their packings' doing. A lower path, or another reaction altogether, may exist. Plane-wave PAW DFT on slabs in the DFT code. Learned potentials proposed the structures, r²SCAN+rVV10 converged them, and any other method is a single point on those. Energies have no zero-point terms. The fastest of the searched reactions is taken for each member, by transition-state theory at 250 °C and 10 Pa, so its sort can change along the series. No rate can exceed the gas's collisions with a site. A star marks what is bound to the surface, and an amorphous face is one small patch, whose sites may not be typical. A product can fall back until its by-product leaves, or until a further step uses it up, which is assumed to take a second. An H atom that splits off an arriving molecule on a metal is assumed not to return. This method's transition states missed our check against measurements: r²SCAN+rVV10 put 18 of 19, mostly of small molecules on silicon and metals, lower against the gas than experiments do, and was off by 0.38 eV on average (76% of their mean size, or 3.7 decades in a rate at 250 °C), and rev-vdW-DF2 by 0.30 eV (59%). A second check judged r²SCAN+rVV10's mean errors by pass marks that we fixed beforehand. Its measurements are mostly of small molecules, and its desorptions mostly of weakly bound ones, near 200 K. The 55 free-energy barriers to desorption from metals were 22% off, mostly too high, which passes, but is no better than guessing one value for all (rev-vdW-DF2 was 30% off, mostly too low, and misses). Without Au and Ag r²SCAN+rVV10's error is 32%, which would miss. The 31 on bare oxides and graphite were 18% off, which passes (rev-vdW-DF2 was 29% off, and misses). The 20 prefactors of desorption were 1.5 decades off, mostly too high, which only just passes, but is no better than guessing one value for all. The 16 free-energy barriers to a first reaction on metals were 26% off, mostly too low, which misses (rev-vdW-DF2 was 26% off, mostly too low, and misses). The 14 free-energy barriers to a layer's decomposition on metals were 51% off, mostly too high, which misses, and is no better than guessing one value for all (rev-vdW-DF2 was 50% off, and misses). The worst was four times too high, in a perfect layer that left its fragments no free site, and 3 more layers gave no value. The 10 chances that a precursor reacts at a collision were 4.2 decades off, too high in 8, which misses, and is no better than guessing one value for all (rev-vdW-DF2 was 4.0 decades off, too high in 8, and misses). About half of those references are our estimates from the dose that saturates a face, whereas the calculation is for its best site. The 12 chances that H₂ or CH₄ reacts at a collision with a metal were 1.6 decades off, too high in 12, which passes (rev-vdW-DF2 was 1.0 decades off, too high in 10, and passes). The 43 full layers' densities were 27% off, which misses. On metals the outcome was right for 42 of 43 molecules that react on heating, and 18 of 27 that leave whole, which misses. Another 5 of its slowest cases hadn't ended. No rate was checked for a precursor of Mo, Ru or Hf, on a native oxide, or for any precursor on a layer. These are calculated steps on ideal slabs, and no forecast of whether or where a film grows, even where the methods agree. A rule that we built on such steps called 22 of 50 published cases of selective deposition rightly (44%), where always saying “no selectivity” gets 25."], "members": [{"member": "H₂ [hydrogen]", "note": "C₅H₉O₂* + H₂ → tBuCOOH + H*. In r²SCAN+rVV10 its products lie 0.80 eV above that top, which can matter more to its rate. In r²SCAN+rVV10 that rate is 10^-0.1 s⁻¹. Its cell is the wider one. The bound molecule has a bond far longer than in the gas (H–H, by 20%), so it's only loosely called whole. The layer is crowded, in that its weakest molecule gains 0.6 eV less than a lone one in r²SCAN+rVV10. Any one molecule's loss can relieve that, so a fast loss may only thin the layer. ", "r²SCAN+rVV10": 1.36, "rev-vdW-DF2": 1.23, "optB88-vdW": 1.42}]}]}